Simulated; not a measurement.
{"formula": "La5Pd", "space_group": "Cmmm", "property": "Bader charges", "method": {"name": "r²SCAN, with Bader's analysis of the density", "program": "our DFT code", "known_error": "In our tests on over 100 crystals, our DFT code's and VASP's mean charges of an element differed by 0.01 e in the median, and by about 0.3 e at most, in perchlorates, where our DFT code's match a calculation with all the electrons."}, "notes": ["Sites are numbered by element in the order of the structure's list, and are given only where an element's atoms differ by 0.05 e or more.", "A Bader charge is not an oxidation state: in a salt it's usually smaller, and in an alloy it also counts how the atoms share the space.", "Our own script averages the atoms' charges, and gives any maximum of the density on a bond between two like atoms of a non-metal or metalloid to those atoms.", "Electrons between the atoms, as in an electride, count as an atom's unless the density has a maximum there."], "values": {"mean_charges_e": {"La": 0.36, "Pd": -1.79}, "charges_of_unlike_sites_e": {"La1": 0.67, "La2": 0.5, "La3": 0.06}, "mean_basin_volumes_Å3": {"La": 33.5, "Pd": 33.0}}, "structure": {"cell": {"a": 5.859, "b": 17.683, "c": 3.871}, "sites": [["La", "2a", 0, 0, 0], ["La", "4i", 0, 0.3731, 0], ["La", "4j", 0, 0.1857, 0.5], ["Pd", "2c", 0.5, 0, 0.5]], "relaxed_in": "r²SCAN", "starting_structure": "a calculated one from the Alexandria database"}, "ground_state": {"method": "r²SCAN", "program": "our DFT code", "energy_above_hull_meV_per_atom": 68, "magnetic_order": "none"}, "run_times": {"this_property": ["Our DFT code, r²SCAN single point with Bader charges (6 atoms, 432 k-points): 19 s on 4 vCPUs (AMD EPYC)."]}}